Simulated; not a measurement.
{"formula": "PrNiSb2", "space_group": "P4/nmm", "property": "optical response and colour of a metal", "method": {"name": "r²SCAN", "program": "our DFT code", "known_error": "In our tests on 21 metals, its reflectance near 633 nm missed the measured one by 4 percentage points in the median, but by 19 to 28 in copper, TiN and AuAl₂, and in an earlier test by 38 in VN."}, "notes": ["The spectrum is that of independent particles, without local fields or spin–orbit coupling. The free electrons' damping isn't calculated, but taken as 0.1 eV. The transitions between bands are smeared by 0.1 eV, and their lifetimes, which would smooth peaks and dips, are left out.", "A reflectance is a flat surface's at normal incidence, and the colour is that of its mirror reflection in daylight. They and ε are means over polarisations. The film is free-standing and has that mean ε, and the sunlight is AM1.5G. The sphere is far smaller than the wavelength, and a value for a range is a mean over photon energy. The dip is the lowest clear local minimum from 390 to 750 nm, and its place is only rough.", "The 4f electrons of Pr are held in the core, so every transition from or to them is missing.", "The lowest plasmon is taken as the first energy at which ε₁ rises through zero with an ε₂ under 2, or under 5 if that zero is sharp. The strongest peak of energy loss can lie far higher. Over 8 eV ε₁ often grazes zero, so the plasmon can be many eV wide, and another zero could have counted. Its energy hasn't been tested against measurement.", "The remaining notes are on the crystal's structure and ground state.", "Pr is calculated as trivalent, with its 4f electrons held in the core, so their moment and levels are left out. Its PAW file is pslibrary's, regenerated with an added f projector that was set by agreement with VASP.", "The ground state's values with spin–orbit coupling are our DFT code's without it, plus the changes that VASP finds in r²SCAN, since our DFT code can't add it with our PAW files that hold 4f electrons in the core."], "structure": {"origin_choice": 2, "cell": {"a": 4.397, "c": 9.921}, "sites": [["Pr", "2c", 0.25, 0.25, 0.2428], ["Ni", "2a", 0.75, 0.25, 0], ["Sb", "2b", 0.75, 0.25, 0.5], ["Sb", "2c", 0.25, 0.25, 0.8734]], "relaxed_in": "r²SCAN", "starting_structure": "a calculated one from the Materials Project"}, "values": {"unscreened_plasma_energy_of_free_electrons_eV": 3.8, "least_unscreened_plasma_energy_over_polarisations_eV": 2.14, "polarisation_of_plasmon_and_onset": "across c", "lowest_plasmon_eV": 15.45, "interband_onset_eV": null, "reflectance_percent": {"450 nm": 50, "550 nm": 43, "633 nm": 47, "650 nm": 49}, "permittivity_at_633_nm": {"ε1": -0.46, "ε2": 10}, "dip_in_reflectance": {"wavelength_nm": 560, "reflectance_percent": 42}, "interband_ε2": {"0.5 eV": 91, "0.75 eV": 49, "1 eV": 32, "1.25 eV": 23, "1.5 eV": 14, "2 eV": 10, "3 eV": 10, "5 eV": 9.2}, "plasmonic_quality_−ε1/ε2_at_633_nm": 0.04, "colour_CIELAB": {"L*": 73, "a*": 2, "b*": -5, "C*": 5}, "sunlight_absorbed_by_an_opaque_piece_percent": 42, "daylight_through_a_10_nm_film_percent": 34, "width_of_hyperbolic_range_eV": 0.0, "absorption_of_a_small_sphere_in_water_um2_per_um3": {"400 to 700 nm": 18, "700 to 1350 nm": 6.1}, "mean_interband_ε2_from_800_to_2500_nm": 37}, "ground_state": {"method": "r²SCAN", "program": "our DFT code", "energy_above_hull_meV_per_atom": 44, "magnetic_order_without_4f_moments": "none"}, "notes_on_the_results": {"notes": ["The free electrons' plasma energy is 3.80 eV (4.4 across c and 2.1 along c). The plasmon is given for light polarised across c, where the crystal conducts best. That polarisation's ε₁ first rises through zero at 2.15 eV, but with an ε₂ of 11 that is too damped to count as a plasmon. The lowest zero that is sharp, or has little loss, is the plasmon at 15.45 eV.", "Up to 8 eV, the mean ε₂ of the transitions between bands has a local peak of 16 at 2.4 eV. For light polarised across c, the ε₂ of the transitions between bands is already over 1 at 0.3 eV, the lowest energy that is looked at, so no onset is given. A clear window, in which it stays under 1 just above the plasmon, is looked for only where the plasmon lies under 5 eV.", "At 633 nm, by axis, ε is −4.2 + 11i across c and 6.9 + 10i along c. Depending on the polarisation, it reflects 53% across c and 36% along c, a contrast of 17 points.", "Between 0.5 and 5 eV, a small sphere of it in water absorbs with its most prominent peak at 2.04 eV, where its cross-section for each volume is 17 μm² per μm³ and ε is −2.4 + 11i for the polarisation that absorbs most. By 5 eV that cross-section has risen further, to 46. The sphere's plasmon needs ε₁ near −3.5 and a small ε₂.", "From 2.40 eV to 4.40 eV, ε₁ is negative for one polarisation and positive for another, and that is the widest of several such stretches. But to count as hyperbolic it has to be larger in size than ε₂ in both, and no such range is 0.05 eV wide. Within that stretch it comes nearest at 2.80 eV, where ε is −4.6 + 11i across c and 5.7 + 11i along c."]}, "run_times": {"this_property": ["Our DFT code, r²SCAN single point with independent-particle optics (8 atoms, 294 k-points, 74 empty bands): 21 min on 4 vCPUs (AMD EPYC)."]}}